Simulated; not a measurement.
{"formula": "Zr4GeP", "space_group": "P4/mcc", "property": "orbital make-up of the electronic states", "method": {"name": "r²SCAN, with Löwdin's projections of the states", "program": "our DFT code", "known_error": "In our tests on 61 crystals, our DFT code and VASP agreed within 0.05 eV on a centre and 1 point on a share nine times in ten, but another choice of orbitals often changes a share by 10 to 60% of itself, and typically moves a centre by 0.1 eV, or by 0.3 for an early metal's d and 0.7 for a metal's p."}, "notes": ["Our DFT code projects the states on free atoms' orbitals, made orthogonal by Löwdin's method, and our own script averages over energy, so counts and shares are approximate.", "A shell's centre is the mean energy of the middle 80% of its filled states, over all its element's atoms, and its marks are the means around their 10% and 90% points. Its count includes its share of the bonds, so a formally empty shell has one too.", "Energies are from the Fermi level, and states are counted down to −17 eV. A shell may have gaps between its marks, so its centre is a mean and needn't be a level. Weight in a distant band can pull a mark far out, and the centre too.", "Densities of states are of both spins, and are converged to about 5%, except beside narrow peaks and in dips. Those at the Fermi level are averaged over about 0.1 eV, so beside a steep edge they take in its tail.", "The rest of the states lies in shells that aren't named, such as most elements' outer s, or in no orbital, as between the atoms. Most metals' empty p shells aren't projected on, so their neighbours' counts and shares take in part of that weight."], "values": {"filled_shells": {"Zr 4d": {"electrons_per_atom": 3.1, "centre_eV": -1.77, "lower_mark_eV": -5.3, "upper_mark_eV": -0.6}, "Ge 4s": {"electrons_per_atom": 1.3, "centre_eV": -9.09, "lower_mark_eV": -10.7, "upper_mark_eV": -5.0}, "Ge 4p": {"electrons_per_atom": 3.0, "centre_eV": -3.1, "lower_mark_eV": -6.2, "upper_mark_eV": -1.3}, "P 3p": {"electrons_per_atom": 3.6, "centre_eV": -4.4, "lower_mark_eV": -6.4, "upper_mark_eV": -2.2}}, "states_at_the_fermi_level_per_eV_per_atom": 0.34, "mean_states_per_eV_per_atom_in_ranges_from_the_fermi_level": {"−1.5 to 0 eV": 0.91, "−0.3 to 0 eV": 0.33, "0 to 0.3 eV": 0.43, "0 to 1.5 eV": 0.59}, "shares_at_the_fermi_level_percent": {"Zr 4d": 82, "Ge 4p": 4, "P 3p": 3, "the rest": 10}, "states_at_the_fermi_level_per_eV_per_atom_of_its_element": {"Zr 4d": 0.41, "Ge 4s": 0.006, "Ge 4p": 0.078, "P 3p": 0.069}}, "structure": {"cell": {"a": 6.541, "c": 5.394}, "sites": [["Zr", "8m", 0.1644, 0.3465, 0], ["Ge", "2a", 0, 0, 0.25], ["P", "2c", 0.5, 0.5, 0.25]], "relaxed_in": "r²SCAN", "starting_structure": "a calculated one from the Alexandria database"}, "ground_state": {"method": "r²SCAN", "program": "our DFT code", "energy_above_hull_meV_per_atom": 16, "magnetic_order": "none"}, "notes_on_the_results": {"notes": ["Within 1.5 eV of the Fermi level the density of states, per eV and atom and averaged over about 0.1 eV, is highest (1.54) at −1.05 eV. It stays above half of that from −1.78 to −0.63 eV, which reaches beyond those 1.5 eV. Within 1.5 eV of the Fermi level it is lowest (0.30) at −0.10 eV."]}, "run_times": {"this_property": ["Our DFT code, r²SCAN single point with density of states (12 atoms, 252 k-points, 1,200-point k-mesh for the density of states): 23 s on 16 vCPUs (AMD EPYC)."]}}